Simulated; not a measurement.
{"formula": "UNp3N4", "space_group": "I4/mmm", "property": "band gap", "method": {"name": "HSE06, without phonons or spin–orbit coupling", "program": "dft", "known_error": "In our tests HSE06 left no gap in two magnets that are measured to have one of about 1 eV or more."}, "notes": ["The calculation keeps the crystal's symmetry, so it could miss a gap that needs orbitals or charges to order, or atoms to pair.", "The remaining notes are on the crystal's structure and ground state.", "A partly filled 5f shell has several states in r²SCAN, and a calculation can end in one that is up to 0.1 eV per atom above the lowest, with another gap and another ranking of the magnetic orders. In our tests, r²SCAN's volumes for metals with moments on uranium, plutonium or americium ran from 6% too small to 15% too large. In our tests against measurement, r²SCAN bound U₂N₃ too strongly, by 0.12 to 0.15 eV per atom, though it had UN's formation energy right.", "The ground state's moments on uranium and neptunium are the spins alone, without the orbital moments that spin–orbit coupling brings. The real moments on uranium and neptunium, and their order, may be quite different, and in many such metals they vanish.", "DFT can miss strong correlation in the 5f bands of uranium and neptunium, so the real states at the Fermi level may be quite different.", "r²SCAN can give a metal moments that are too large, or that the real one lacks, and can choose the wrong order."], "caution": "Some of these results are doubtful; see the notes after them.", "values": {"band_gap_eV": 0.0}, "structure": {"cell": {"a": 4.921, "c": 9.834}, "sites": [["U", "2a", 0, 0, 0], ["Np", "2b", 0, 0, 0.5], ["Np", "4d", 0, 0.5, 0.25], ["N", "4c", 0, 0.5, 0], ["N", "4e", 0, 0, 0.2441]], "relaxed_in": "r²SCAN", "starting_structure": "a guess, made by putting other elements into another crystal's structure, and relaxing or resizing it with learned potentials"}, "ground_state": {"method": "r²SCAN", "program": "dft", "energy_above_hull_meV_per_atom": 3, "band_gap_eV": 0.0, "band_gap_with_spin_orbit_eV": 0.0, "magnetic_order": "antiferromagnetic"}, "notes_on_the_results": {"notes": ["HSE06's state is the lower of two that were found with the d or f orbitals filled differently, by 1 meV per atom.", "The remaining notes are on the crystal's structure and ground state.", "In its magnetic order, a distortion strains the crystal by up to 0.7% and shifts atoms by up to 0.01 Å, which is averaged out in the structure that is given.", "Spin–orbit coupling takes the ground state's density of states at the Fermi level from 0.66 to 0.98 per eV per atom. So large a change may come from a sharp peak, and is then unreliable."]}, "run_times": {"this_property": ["HSE06 single point with band energies, 2 runs (16 atoms, 72 k-points, bands at 11 k-points, spin-polarised): 48 to 66 min each on 16 vCPUs (Intel Xeon).", "PBEsol+U single point, 3 runs (16 atoms, 20 k-points, spin-polarised): 45 s to 6.3 min each on 4 vCPUs (Intel Xeon), summing to 8.1 min.", "PBEsol+U search for the lowest filling of the orbitals (16 atoms, 20 k-points, spin-polarised, light settings): 16 min on 4 vCPUs (Intel Xeon).", "HSE06 single point with band energies, with its SCF unconverged, 4 runs (16 atoms, 72 k-points, bands at 11 k-points, spin-polarised): 8.2 to 10 min each on 16 vCPUs (Intel Xeon), summing to 36 min.", "Together these used 42 vCPU-hours."]}}